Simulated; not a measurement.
{"formula": "Ti2Cu", "space_group": "I4/mmm", "property": "surface energy and work function", "of": {"face": "(1 0 1)", "terminations": ["Ti, with Ti at 0.91 Å beneath it as cut", "Cu, with Ti at 0.95 Å beneath it as cut"]}, "method": {"name": "r²SCAN on a slab", "program": "dft", "known_error": "In our r²SCAN tests, work functions were 0.2 eV too low on average and up to 0.7 (37 faces of 16 crystals), and five elements' mean surface energies within 21% of measurement; compounds' are untested."}, "notes": ["The surface stress is rough: in our test on one face of a metal, it went from 0.8 to 1.9 N/m with the mesh and the thickness.", "The slab's two sides differ, so its energy and stress are their means, and any pair of numbers is in the order of the terminations.", "The slab is bare and stoichiometric. A learned potential (PET-OMat) chose its cut and starting positions, from which r²SCAN relaxed it, with its middle held. A reconstruction may have been missed, and no other thickness was tried."], "values": {"mean_surface_energy_J_per_m2": 2.37, "work_function_eV": [3.75, 4.16], "mean_tensile_surface_stress_averaged_over_directions_N_per_m": 2.3, "outer_atoms_move_out_from_slab_middle_A": [{"Ti": -0.15}, {"Cu": -0.17}]}, "structure": {"cell": {"a": 2.922, "c": 10.681}, "sites": [["Ti", "4e", 0, 0, 0.3387], ["Cu", "2a", 0, 0, 0]], "relaxed_in": "r²SCAN", "starting_structure": "a calculated one from the Materials Project", "slab": {"atoms": 18, "thickness_A": 16.9, "surface_cell": {"a": 2.92, "b": 5.73, "gamma": 104.8}}}, "ground_state": {"method": "r²SCAN", "program": "dft", "energy_above_hull_meV_per_atom": 0, "magnetic_order": "none"}, "notes_on_the_results": {"notes": ["The cut breaks 24.7 Ti–Cu (2.69 Å), 24.7 Ti–Ti (2.80 to 2.92 Å) and 6.2 Cu–Cu (2.92 Å) bonds per nm², for the two new faces together.", "Another cut of this face gives 2.32 J/m²."]}, "run_times": {"this_property": ["The learned potential PET-OMat, first guess at the structure, which DFT may not use (3 atoms): 9 s on 4 vCPUs (AMD EPYC).", "The learned potential PET-OMat, screening and relaxations of candidate slabs, 3 runs (at most 112 atoms): from 30 s (1 face) to 2.0 min (13 faces) on 16 vCPUs (AMD EPYC), summing to 3.1 min.", "r²SCAN relaxation in a fixed cell (9 atoms, 169 k-points, cell with vacuum, 4 steps): 2.3 min on 4 vCPUs (AMD EPYC).", "r²SCAN relaxation in a fixed cell, 3 runs (cell with vacuum): from 5.2 min (18 atoms, 91 k-points, 5 steps) to 15 min (36 atoms, 52 k-points, 8 steps) on 16 vCPUs (AMD EPYC), summing to 26 min.", "r²SCAN single point, 5 runs: from 21 s (3 atoms, 4,693 k-points) to 74 s (6 atoms, 2,185 k-points) on 4 vCPUs, summing to 4.1 min.", "r²SCAN single point, 3 runs (cell with vacuum): from 2.0 min (36 atoms, 95 k-points) to 2.9 min (18 atoms, 190 k-points) on 16 vCPUs, summing to 7.0 min.", "Together these used 9.9 vCPU-hours.", "These runs were for 4 cuts of its faces together."]}}